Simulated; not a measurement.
{"formula": "Y2Ru3Zn", "space_group": "R-3m", "property": "magnetic ground state among collinear orders", "method": {"name": "r²SCAN", "program": "dft", "known_error": "On metals with no moment on V to Ni or in an f shell in our tests, it told rightly whether a magnet has a net moment or is an antiferromagnet in 4 of 7, gave moments to 7 of 18 that have no magnetic order, and made weak magnets' moments several times too large. Its competing phases and elements may have used any of our builds. Put on one zero, their energies agreed within 0.13 meV per atom in nine of ten, but about one magnetic run in fifty ended in another state."}, "notes": ["The moments are spins alone, and a site's is that within a sphere whose radius is about 0.4 of its atom's shortest bond.", "r²SCAN can give a metal moments that are too large, or that the real one lacks, and can choose the wrong order."], "caution": "Some of these results are doubtful; see the notes after them.", "structure": {"cell": {"a": 5.342, "c": 12.947}, "sites": [["Y", "6c", 0, 0, 0.3769], ["Ru", "9d", 0.5, 0, 0.5], ["Zn", "3a", 0, 0, 0]], "relaxed_in": "r²SCAN", "starting_structure": "a calculated one from the Alexandria database"}, "values": {"magnetic_order": "ferromagnetic", "kind_of_order_is_decided_in_this_method": false, "net_moment_μB_per_formula_unit": 1.74, "magnetisation_T": 0.19, "site_moments_μB": {"Y": -0.14, "Ru": 0.77}, "spin_polarisation_at_fermi_level_percent": -1, "list_of_orders": [{"order": "parallel spins", "energy_meV_per_magnetic_atom": 0}, {"order": "spins opposed in none of the Ru–Ru pairs at 2.67 Å, all at 4.58 Å and all at 5.30 Å", "energy_meV_per_magnetic_atom": 1.7}, {"order": "spins opposed in 1/3 of the Ru–Ru pairs at 2.67 Å, 1/6 at 4.58 Å and half at 5.30 Å (0.3 to 0.5 μB on Ru)", "energy_meV_per_magnetic_atom": 43}, {"order": "spins opposed in 1/3 of the Ru–Ru pairs at 2.67 Å, 1/3 at 4.58 Å and 1/3 at 5.30 Å (0.2 to 0.5 μB on Ru)", "energy_meV_per_magnetic_atom": 43}]}, "ground_state": {"method": "r²SCAN", "program": "dft", "energy_above_hull_meV_per_atom": 1}, "notes_on_the_results": {"notes": ["By their coarse meshes of k-points, the list's energies can be several meV off.", "The polarisation is averaged over about 0.1 eV, and is negative since it favours the minority spin.", "The magnetic order is undecided, since the lowest states are too close to rank with confidence. One of them has opposed spins and no net moment, and the values are for another.", "This is the lowest state found from ten collinear starts. The list's distances and energies, per Ru, are from rougher runs with fewer k-points, on the structure relaxed from parallel spins. With the two compared states relaxed and with the full k-points, the best other state lies 2.6 meV per Ru higher. The list leaves out further states, from +45 up.", "The ground state leaves out spin–orbit coupling, which is strong on Ru, and can change or remove the moments, and with them the order and any gap."]}}